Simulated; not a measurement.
{"formula": "KTaO3", "space_group": "Pm-3m", "property": "the optical frequencies, with the atoms that move in each", "method": {"name": "lattice dynamics at Γ, starting from the crystal as relaxed in PBEsol", "program": "our DFT code", "run_in": "PBEsol", "as_run": ["Our DFT code calculated the vibrations at Γ by perturbation theory in PBEsol, for the relaxed crystal."], "in_general": "The harmonic frequencies at the zone centre of the primitive cell are calculated in the ground state's own method and magnetic order, for a metal or an insulator. They leave out the longitudinal shift, anharmonicity and the rest of the zone, so they can't show that a crystal is stable. Against 15 or more crystals' measurements, r²SCAN's and HSE06's highest frequency was typically 2 or 3% off, more if soft. Our DFT code gives the force constants, or VASP the forces on displaced atoms, from which our own scripts take them. The scripts impose the crystal's symmetry and the acoustic sum rule, and find the modes."}, "notes": ["Our DFT code calculated the vibrations at Γ by perturbation theory in PBEsol, for the relaxed crystal."], "values": {"lowest_optical_vibration_at_Γ_in_cm⁻¹": 55, "highest_vibration_at_Γ_without_the_longitudinal_shift_in_cm⁻¹": 527}, "structure": {"cell": {"a": 3.985}, "sites": [["K", "1a", 0, 0, 0], ["Ta", "1b", 0.5, 0.5, 0.5], ["O", "3c", 0, 0.5, 0.5]], "relaxed_in": "PBEsol", "starting_structure": "a measured one from the Crystallography Open Database"}, "notes_on_the_results": {"notes": ["Optical vibrations at Γ in cm⁻¹, each with the element that has the largest share of its kinetic energy: 55 (×3, 70% O), 179 (×3, 82% K), 255 (×3, 100% O), 527 (×3, 100% O). In a polar crystal these are the transverse frequencies.", "Each element's frequency in cm⁻¹, if one of its atoms moved in every primitive cell, all in step, with the other atoms held, as a root mean square over sites and directions: K 163, Ta 52 and O 341. That leaves out the forces between an atom and its own copies, the nearest 4.0 Å away, so an atom that moved alone could be far faster. The root mean square of all the frequencies at Γ, with the three acoustic ones as zero, is 275 cm⁻¹."]}, "run_times": {"this_calculation": ["Our DFT code, PBEsol DFPT Γ-point phonons with their ground state (5 atoms, 256 k-points): 13 s on 4 vCPUs (AMD EPYC)."]}}